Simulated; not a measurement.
{"formula": "CoPtGe2", "space_group": "Pmc2_1", "property": "Bader charges", "method": {"name": "r²SCAN, with Bader's analysis of the density", "program": "our DFT code", "known_error": "In our tests on over 100 crystals, our DFT code's and VASP's mean charges of an element differed by 0.01 e in the median, and by about 0.3 e at most, in perchlorates, where our DFT code's match a calculation with all the electrons."}, "notes": ["Sites are numbered by element in the order of the structure's list, and are given only where an element's atoms differ by 0.05 e or more.", "A Bader charge is not an oxidation state: in a salt it's usually smaller, and in an alloy it also counts how the atoms share the space.", "Our own script averages the atoms' charges, and gives any maximum of the density on a bond between two like atoms of a non-metal or metalloid to those atoms.", "Electrons between the atoms, as in an electride, count as an atom's unless the density has a maximum there.", "The values leave out spin–orbit coupling.", "The remaining notes are on the crystal's structure and ground state.", "r²SCAN puts the magnetic metals Cr, Fe and Co too low in energy beside many of their compounds, so one that has been made can seem unstable, most of all where that element is among its competing phases."], "values": {"mean_charges_e": {"Co": -0.1, "Pt": -0.68, "Ge": 0.39}, "charges_of_unlike_sites_e": {"Ge1": 0.46, "Ge2": 0.31}, "mean_basin_volumes_Å3": {"Co": 11.7, "Pt": 18.9, "Ge": 13.8}}, "structure": {"cell": {"a": 3.525, "b": 6.123, "c": 5.399}, "sites": [["Co", "2a", 0, 0.0432, 0], ["Pt", "2b", 0.5, 0.4375, -0.002], ["Ge", "2a", 0, 0.3095, 0.3177], ["Ge", "2b", 0.5, 0.1406, 0.6963]], "relaxed_in": "r²SCAN", "starting_structure": "a guess, made by putting other elements into a structure that a learned potential had relaxed, and scaling its cell"}, "ground_state": {"method": "r²SCAN", "program": "our DFT code", "energy_above_hull_meV_per_atom": 8, "magnetic_order": "none"}, "notes_on_the_results": {"notes": ["The remaining notes are on the crystal's structure and ground state.", "The crystal lies 8 meV per atom above another structure of this formula, one built by analogy with a form of RhPtGe₂, in space group P2_1/m."]}, "run_times": {"this_property": ["Our DFT code, r²SCAN single point with Bader charges (8 atoms, 756 k-points): 57 s on 4 vCPUs (Intel Xeon)."]}}